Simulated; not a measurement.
{"formula": "Ag2ZrSe3", "space_group": "P1", "property": "elastic stiffness", "method": {"name": "r²SCAN, from the stresses under strains of about 1% with the atoms relaxed, at 0 K", "program": "dft", "known_error": "In our tests of r²SCAN on semiconductors and insulators without moments, the bulk modulus was typically 6% from the measured one (167 crystals), and the shear modulus 4%, mostly too high (57)."}, "notes": ["The constants are the independent ones, in Voigt's notation, with x along a and y in the plane of a and b.", "The first three moduli are a polycrystal's, as Hill's means of Reuss's and Voigt's bounds, and they give the sound speeds and the Debye temperature. The hydrostatic bulk modulus is a single crystal's, in the limit of zero pressure. The minimum conductivity is Cahill's estimate of what vibrations alone would carry in the same solid fully disordered, at high temperature, and isn't the crystal's.", "An elastically stable crystal can still have unstable vibrations.", "The remaining notes are on the crystal's structure and ground state.", "r²SCAN puts Cu's and Ag's filled d levels too high, so such a compound's gap is typically 0.6 to 1.1 eV too narrow, and can close."], "structure": {"cell": {"a": 6.823, "b": 6.892, "c": 6.92, "alpha": 60.69, "beta": 84.56, "gamma": 77.13}, "sites": [["Ag", "1a", 0, 0, 0], ["Ag", "1a", 0.0149, 0.2776, 0.4744], ["Ag", "1a", 0.0647, 0.67, 0.5251], ["Ag", "1a", 0.1977, 0.5404, 0.9942], ["Zr", "1a", 0.5509, 0.7915, 0.3561], ["Zr", "1a", 0.5899, 0.1037, 0.7029], ["Se", "1a", 0.3153, 0.8906, 0.6396], ["Se", "1a", 0.3217, 0.137, 0.0111], ["Se", "1a", 0.3599, 0.4833, 0.3625], ["Se", "1a", 0.7516, 0.4156, 0.7131], ["Se", "1a", 0.7848, 0.0509, 0.3704], ["Se", "1a", 0.7858, 0.7203, 0.0311]], "relaxed_in": "r²SCAN", "starting_structure": "a calculated one from the Alexandria database"}, "values": {"bulk_modulus_GPa": 45.8, "shear_modulus_GPa": 17.8, "young_modulus_GPa": 47.3, "poisson_ratio": 0.33, "elastically_stable": true, "elastic_constants_GPa": {"C11": 72.2, "C12": 36.9, "C13": 27.8, "C22": 84.1, "C23": 30.0, "C33": 73.3, "C44": 23.0, "C55": 15.9, "C66": 12.1, "C14": -0.1, "C15": 0.7, "C16": -1.2, "C24": 1.9, "C25": 0.0, "C26": 8.9, "C34": 2.2, "C35": -1.4, "C36": 3.1, "C45": 1.8, "C46": -1.6, "C56": 1.8}, "density_g_per_cm3": 6.53, "hydrostatic_bulk_modulus_GPa": 45.0, "bulk_modulus_bounds_GPa": [45.0, 46.6], "shear_modulus_bounds_GPa": [16.4, 19.2], "universal_anisotropy_index": 0.87, "bulk_over_shear_modulus": 2.57, "young_moduli_along_x_y_z_GPa": [49.8, 54.5, 58.2], "linear_compressibilities_along_x_y_z_per_TPa": [7.09, 6.44, 8.69], "longitudinal_sound_speed_km_per_s": 3.26, "transverse_sound_speed_km_per_s": 1.65, "mean_sound_speed_km_per_s": 1.85, "debye_temperature_K": 194, "minimum_lattice_thermal_conductivity_W_per_m_K": 0.45}, "ground_state": {"method": "r²SCAN", "program": "dft", "energy_above_hull_meV_per_atom": 48, "magnetic_order": "none"}, "run_times": {"this_property": ["r²SCAN relaxation in a fixed cell for the elastic constants, 13 runs (12 atoms, 100 k-points): from 35 s (6 steps) to 2.2 min (7 steps) on 16 vCPUs, summing to 15 min."]}}